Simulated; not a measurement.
{"formula": "YPd2Sn2", "space_group": "P4/nmm", "property": "Bader charges", "method": {"name": "r²SCAN, with Bader's analysis of the density", "program": "our DFT code", "known_error": "In our tests on over 100 crystals, our DFT code's and VASP's mean charges of an element differed by 0.01 e in the median, and by about 0.3 e at most, in perchlorates, where our DFT code's match a calculation with all the electrons."}, "notes": ["Sites are numbered by element in the order of the structure's list, and are given only where an element's atoms differ by 0.05 e or more.", "A Bader charge is not an oxidation state: in a salt it's usually smaller, and in an alloy it also counts how the atoms share the space.", "Our own script averages the atoms' charges, and gives any maximum of the density on a bond between two like atoms of a non-metal or metalloid to those atoms.", "Electrons between the atoms, as in an electride, count as an atom's unless the density has a maximum there.", "The values leave out spin–orbit coupling."], "caution": "The crystal's structure or ground state is in some doubt; see the notes after the results.", "structure": {"origin_choice": 2, "cell": {"a": 4.42, "c": 11.043}, "sites": [["Y", "2c", 0.25, 0.25, 0.2385], ["Pd", "2a", 0.75, 0.25, 0], ["Pd", "2c", 0.25, 0.25, 0.6369], ["Sn", "2b", 0.75, 0.25, 0.5], ["Sn", "2c", 0.25, 0.25, 0.8689]], "relaxed_in": "r²SCAN", "starting_structure": "a calculated one from the Alexandria database"}, "values": {"mean_charges_e": {"Y": 1.76, "Pd": -0.99, "Sn": 0.11}, "charges_of_unlike_sites_e": {"Pd1": -0.81, "Pd2": -1.17, "Sn1": 0.2, "Sn2": 0.01}, "mean_basin_volumes_Å3": {"Y": 17.7, "Pd": 22.6, "Sn": 22.4}}, "ground_state": {"method": "r²SCAN", "program": "our DFT code", "energy_above_hull_meV_per_atom": 60, "magnetic_order": "none"}, "notes_on_the_results": {"notes": ["The remaining notes are on the crystal's structure and ground state.", "Learned potentials relaxed some other structures of this formula and put them higher, and DFT didn't calculate them, so one may still be lower."]}, "run_times": {"this_property": ["Our DFT code, r²SCAN single point with Bader charges (10 atoms, 384 k-points): 34 s on 4 vCPUs (Intel Xeon)."]}}